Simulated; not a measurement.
{"material": "amorphous As₄₀S₃₅Te₂₅", "family": "infrared chalcogenide glasses", "design": {"base": "As", "second": "Te", "second_percent": 25, "third": "S", "third_percent": 35, "fourth": null, "fourth_percent": 0}, "nominal_atomic_percent": {"As": 40.0, "S": 35.0, "Te": 25.0}, "method": "One cell of this glass, which learned potentials quenched from the melt and DFT then relaxed. One cell's values scatter about the glass's. The melts were cooled under a load, which was chosen to bring six trial glasses near their measured densities. So fast a quench leaves more disorder than a real glass has, and the composition may really crystallise or unmix. VASP then calculated the cells in r²SCAN+rVV10 at one k-point, without spin. A cell counts as relaxed if no force is over 0.15 eV/Å. A learned potential proposes how the ions follow a strain or a field, and directions in which it slides are pinned. That can leave one cell's modulus a fifth too high. The moduli are Voigt's averages, an upper bound. Neighbours are counted within 0.4 Å of the sum of their covalent radii but not across four-membered rings, and their means are over the atoms. The mean bond length averages each kind of bond's median. The formation energy is from the elements' crystals and molecules, whose runs had their own cutoff and k-meshes, with no correction. The electrons' responses are plain r²SCAN's. The spectrum is of independent electrons on a finer mesh, with the empty bands raised by HSE06's shift. Tauc's line is fitted where α is 100,000 to 400,000 per cm. The index is at 1550 nm, from that spectrum alone. The index leaves out the defects' absorption, below the Tauc gap or under 0.25 eV in r²SCAN. A nearly gapless cell's index can be a fifth from the others'.", "check_against_measurements": {"summary": "Against measurements on chalcogenide films and glasses, this method's mean error, and its root-mean-square error in a change, were: density 3% low and 4% (32 cases, and 1 with no value); Young's modulus 14% low and 20% (32 cases); index 7% high and 11% (18 cases); dielectric constant κ 4% high and 24% (8 cases, and 2 with no value); Tauc gap 22% low and 29% (27 cases). Over amorphous materials of all sorts, they were 1% high and 2% for 50 bond lengths, and 1% high and 13% for 53 coordination numbers. Between like materials the Tauc gap did no better than predicting no change. There were too few cases to judge dielectric constant κ. No formation energy or thermal conductivity was compared.", "properties": {"density": {"bar": "met", "least_change_taken_as_resolved": "10%"}, "Young's modulus": {"bar": "missed, with an error in a change of 20%, against a bar of 13% and 44% for predicting no change", "least_change_taken_as_resolved": "22%"}, "refractive index": {"bar": "missed, with an error in a change of 11%, against a bar of 3.5% and 22% for predicting no change", "least_change_taken_as_resolved": "13%"}, "mean bond length": {"bar": "missed, with an error in a change of 2.7% among films, against a bar of 2% and 22% for predicting no change", "least_change_taken_as_resolved": "4%"}, "mean coordination number": {"bar": "missed, with an error in a change of 13% (15% among films), against a bar of 10% and 69% for predicting no change", "least_change_taken_as_resolved": "17%"}}, "failed": {"Tauc gap, between like materials": "an error in a change of 29%, against a bar of 9% and 24% for predicting no change"}}, "atoms_in_the_cell": {"As": 40, "S": 35, "Te": 25}, "density_g_per_cm3": 4.216, "youngs_modulus_gpa": 17.931, "mean_coordination": 2.4, "mean_bond_length_angstrom": 2.436, "formation_energy_ev_per_atom": 0.008, "refractive_index": 3.142, "tauc_gap_ev": 1.247, "bulk_modulus_gpa": 14.449, "shear_modulus_gpa": 6.933, "hse06_gap_between_levels_at_gamma_ev": 0.554, "failures": ["It gave no response to a field. Its gap in r²SCAN is under 0.25 eV, which is too narrow for a finite field."], "structure_from_the_learned_potential": {"cubic_cell_side_angstrom": 14.19, "positions_angstrom": {"As": [[9.617, 5.689, 8.671], [11.301, 2.791, 4.663], [5.146, 1.128, 9.646], [0.447, 3.9, 11.702], [12.831, 12.824, 8.735], [9.723, 13.0, 5.319], [12.352, 1.02, 6.153], [2.749, 12.777, 2.79], [6.12, 10.763, 6.289], [13.67, 10.572, 5.954], [13.217, 10.509, 9.658], [10.625, 13.04, 9.913], [2.488, 5.124, 9.427], [6.549, 6.506, 0.671], [2.366, 10.303, 7.994], [5.199, 0.692, 2.724], [1.581, 9.371, 3.574], [3.771, 12.109, 8.972], [5.668, 9.98, 14.158], [11.248, 6.398, 5.724], [5.675, 1.164, 12.968], [8.426, 4.812, 12.408], [0.736, 6.989, 9.279], [12.483, 4.708, 2.266], [4.467, 2.967, 6.54], [14.018, 10.447, 0.629], [11.902, 11.715, 0.445], [0.079, 4.256, 7.105], [10.769, 9.6, 12.484], [1.231, 3.677, 3.974], [5.53, 10.769, 3.236], [4.709, 4.543, 3.096], [12.781, 0.882, 11.539], [8.078, 2.901, 6.183], [8.169, 6.959, 11.172], [5.29, 10.736, 10.398], [7.562, 5.067, 4.964], [11.913, 4.222, 14.08], [6.509, 13.005, 12.792], [9.592, 10.172, 3.532]], "S": [[6.192, 1.73, 5.725], [9.186, 1.914, 4.467], [14.019, 10.658, 2.847], [4.311, 10.152, 5.041], [1.284, 3.189, 9.689], [0.557, 8.635, 5.435], [7.438, 5.865, 9.307], [13.205, 5.881, 8.346], [14.018, 5.131, 4.971], [9.849, 10.754, 5.74], [6.93, 4.174, 2.956], [9.526, 7.208, 6.959], [10.947, 4.158, 6.403], [5.343, 12.537, 7.415], [4.519, 6.264, 1.632], [5.651, 7.89, 13.259], [4.198, 9.749, 1.681], [10.331, 6.931, 10.459], [6.581, 2.095, 11.113], [6.574, 12.812, 10.607], [3.812, 14.056, 4.339], [8.822, 10.464, 11.68], [14.187, 13.884, 10.203], [4.277, 13.428, 1.21], [1.136, 11.866, 6.78], [11.884, 13.505, 4.741], [4.981, 3.229, 8.73], [12.782, 9.461, 7.748], [6.406, 4.733, 13.427], [2.141, 5.201, 7.155], [0.225, 1.901, 12.769], [0.317, 3.727, 1.907], [1.279, 10.426, 9.994], [12.11, 11.46, 12.39], [10.309, 9.999, 0.472]], "Te": [[12.185, 2.887, 9.897], [3.786, 10.935, 12.566], [4.306, 8.058, 9.465], [3.806, 2.608, 1.555], [8.852, 12.635, 2.839], [9.916, 5.895, 0.065], [2.869, 4.572, 12.669], [10.056, 6.576, 3.415], [9.591, 10.668, 9.39], [8.509, 1.753, 0.508], [1.403, 7.235, 2.08], [5.335, 5.486, 6.241], [7.341, 8.797, 3.395], [9.024, 13.671, 13.153], [0.669, 1.322, 5.231], [0.745, 12.816, 13.986], [6.458, 8.634, 7.791], [9.317, 0.4, 8.224], [0.626, 0.056, 2.168], [3.4, 0.959, 11.68], [13.944, 7.316, 11.741], [9.51, 2.375, 10.18], [2.392, 7.363, 12.492], [11.22, 1.829, 0.896], [12.806, 7.336, 2.086]]}}, "structure_relaxed_by_dft": {"cubic_cell_side_angstrom": 14.226, "positions_angstrom": {"As": [[9.363, 5.578, 8.776], [11.41, 2.902, 4.748], [5.128, 1.266, 9.659], [0.452, 3.969, 11.631], [12.888, 12.983, 8.733], [9.714, 13.018, 5.302], [12.391, 1.038, 6.169], [2.741, 12.844, 2.815], [6.034, 10.855, 6.2], [13.707, 10.659, 5.962], [13.209, 10.647, 9.623], [10.634, 13.148, 9.931], [2.625, 5.279, 9.523], [6.428, 6.498, 0.593], [2.338, 10.306, 7.999], [5.232, 0.655, 2.686], [1.411, 9.432, 3.47], [3.721, 12.128, 8.97], [5.527, 9.971, 14.099], [11.435, 6.408, 6.074], [5.822, 1.202, 13.026], [8.341, 4.679, 12.549], [0.797, 7.073, 9.325], [12.576, 4.488, 2.135], [4.646, 3.163, 6.579], [13.918, 10.474, 0.563], [11.738, 11.597, 0.395], [0.284, 4.274, 7.213], [10.735, 9.608, 12.263], [1.254, 3.645, 4.023], [5.449, 10.693, 3.137], [4.776, 4.555, 3.166], [12.881, 0.879, 11.568], [8.186, 2.946, 6.156], [8.541, 6.953, 11.568], [5.27, 10.798, 10.402], [7.771, 5.118, 4.909], [11.856, 3.946, 14.05], [6.423, 13.006, 12.845], [9.549, 10.254, 3.335]], "S": [[6.262, 1.879, 5.612], [9.327, 1.979, 4.44], [13.771, 10.565, 2.795], [4.242, 10.133, 4.972], [1.426, 3.244, 9.687], [0.504, 8.688, 5.388], [7.403, 6.298, 9.682], [13.333, 5.783, 8.487], [14.086, 5.096, 5.002], [9.939, 10.738, 5.525], [7.0, 4.274, 2.932], [9.675, 7.28, 7.199], [10.966, 4.157, 6.576], [5.25, 12.595, 7.367], [4.484, 6.329, 1.763], [5.538, 7.856, 13.192], [4.056, 9.733, 1.581], [10.526, 6.284, 10.637], [6.715, 2.005, 11.105], [6.452, 12.882, 10.632], [3.869, 14.105, 4.338], [8.781, 10.62, 11.616], [0.073, 13.863, 10.285], [4.185, 13.513, 1.159], [1.165, 11.926, 6.74], [11.88, 13.578, 4.747], [5.274, 3.374, 8.754], [12.835, 9.507, 7.757], [6.283, 4.666, 13.47], [2.273, 5.368, 7.229], [0.255, 1.997, 12.775], [0.423, 3.684, 1.888], [1.221, 10.505, 9.989], [12.115, 11.444, 12.363], [10.404, 9.696, 0.29]], "Te": [[12.331, 2.754, 9.803], [3.653, 10.955, 12.508], [4.218, 8.083, 9.397], [3.909, 2.641, 1.567], [8.788, 12.756, 2.82], [9.721, 5.329, 0.459], [2.795, 4.691, 12.728], [10.346, 6.84, 3.704], [9.556, 10.833, 9.345], [8.596, 1.605, 0.55], [1.236, 7.158, 2.12], [5.663, 5.681, 6.309], [7.319, 8.812, 3.298], [8.991, 13.544, 13.186], [0.685, 1.292, 5.266], [0.722, 12.82, 14.066], [6.415, 8.814, 7.797], [9.296, 0.478, 8.272], [0.543, 14.22, 2.243], [3.496, 1.167, 11.834], [13.98, 7.452, 11.767], [9.633, 2.431, 10.224], [2.369, 7.567, 12.583], [11.316, 1.588, 0.984], [12.714, 7.195, 1.891]]}}, "run_times": ["melt and quench on a learned NEP in LAMMPS, and an anneal on PET-MAD-S 1.6, 6 runs (100 atoms): 1,160 to 1,302 s each on 4 vCPUs (AMD EPYC).", "r²SCAN+rVV10 relaxation in VASP, 6 runs (100 atoms): 814 to 1,903 s each on 16 vCPUs (AMD EPYC).", "r²SCAN response to a field in VASP, 2 runs (100 atoms): 1,685 to 3,442 s each on 16 vCPUs (AMD EPYC).", "r²SCAN+rVV10 force constants in VASP, 2 runs (100 atoms): 477 to 671 s each on 16 vCPUs (Intel Xeon).", "r²SCAN+rVV10 elastic constants in VASP, 5 runs (100 atoms): 698 to 1,720 s each on 16 vCPUs (AMD EPYC, Intel Xeon).", "HSE06 levels in VASP, 4 runs (100 atoms): 118 to 469 s each on 16 vCPUs (AMD EPYC, Intel Xeon).", "r²SCAN optical spectrum in VASP, 4 runs (100 atoms): 388 to 653 s each on 16 vCPUs (Intel Xeon).", "r²SCAN response to a field in VASP, with no result, 2 runs: 72 to 79 s each on 16 vCPUs (AMD EPYC)."]}